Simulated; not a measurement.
{"property": "formation energy and charge levels of a defect in a 2D semiconductor or insulator", "host": "monolayer MoSSe (Janus 2H)", "formula": "MoSSe", "defect": "Sb on a site of Se", "symbol": "Sb_Se", "series": ["Atoms on a site of Se, in monolayer MoSSe, with what is put in changing", "Monolayers with Sb on the site of an anion, with the host changing"], "method": "Plane-wave PAW DFT in our DFT code, on a free-standing monolayer that repeats only in its plane, with no symmetry and no vibrations. r²SCAN+rVV10 made 61 rough relaxations in a cell of 48 sites at one k-point, from different sites, remade bonds, random moves and net spins, and from the lowest neutral shapes among 120 relaxations in a learned potential. The search had no starts from the learned potential PET-MAD. In 3,051 other cases its starts gave a neutral form over 0.1 eV (4% of a typical gap) below the other first starts' in 1.0%, and such a form of another defect in 2.4%. That test covered only neutral states. r²SCAN+rVV10 relaxed the lowest few at each charge in the main cell of 108 sites at Γ, and HSE06, which has no dispersion here, relaxed the lowest few of those, and each charge's shape at the next. r²SCAN+rVV10 also tried HSE06's lowest. rev-vdW-DF2 relaxed only r²SCAN+rVV10's lowest, or failing that HSE06's. Each of these three functionals has its own lattice, which is held. Forces were brought under 0.025 eV/Å. The charges from −2 to +2 were tried. The screened hybrid is a single point on HSE06's structure. It is r²SCAN with a share of exact exchange that follows the sheet's calculated screening, from 6% at short range to 100% at long range. Spin–orbit coupling is only in the values that name it, which are single points with any moment along the normal. Each listed charge's lowest state in the main cell was tested by our DFT code's search for lower electronic states. A charged cell is corrected to a lone defect by our own form of the dielectric-slab correction (after Komsa and others, Phys. Rev. X 4, 031044), with r²SCAN+rVV10's static polarisabilities and the far atoms' potentials.", "lab_check_and_known_error": "This kind missed its lab check for levels, sites and ionisation energies, and passed it for the type of doping. The levels were measured by tunnelling in Mo and W dichalcogenides on substrates, while these sheets are free, and are themselves uncertain by 0.1 to 0.35 eV. With spin–orbit shifts added, HSE06's one-electron levels missed 21 measured depths by 0.30 eV on average (14% of the gap, against a mark of 10%), mostly by being shallower, and ordered 87% of clearly different pairs rightly. Its charge transition levels missed 12 by 0.29 eV (15%), the screened hybrid's by 0.27 (14%), and both ordered only 55% rightly. HSE06 had the measured type of doping in 24 of 26 cases, and the site, shape or spin in 10 of 14, some of them measured on thicker crystals, and two hosts' ionisation energies missed by 3% on average. Before doubtful measurements were set aside those were 25 of 29, 10 of 15 and, for three hosts, 6%. No formation energy was checked against a measurement. In r²SCAN+rVV10, and mostly in Mo and W dichalcogenides, a cell about twice as large moved formation energies and levels by 0.02 eV on average (under 1% of the mean energy or gap), though a shallow carrier's can move by 0.2. In that functional VASP repeated 49 formation energies to 0.02 eV on average (0.7% of their mean size), and 99 levels to under 0.01 eV (0.3% of the gap). In 59 cases from across this kind, a search with three times the starts found an HSE06 state that was over 0.1 eV lower (4% of a typical gap) at 10 of 195 charges, by up to 0.85 eV, though at none in a Mo or W dichalcogenide.", "definitions": "A defect counts as named while its guests stay near their sites and no other atom leaves its own by most of a bond. Other defects of the same atoms, such as swaps, weren't searched in full. Charge transition levels are thermodynamic, between the lowest shapes and spins found at each charge, and include the weakly screened energy of charging a sheet in vacuum. Of the band gaps, only the screened hybrid's and G₀W₀'s have that energy too, so a level just beyond another method's edge (a negative depth) can be inside a free sheet's gap. The screened hybrid's depths can be a few tenths of an eV too large, as its gap is mostly wider than G₀W₀'s and lacks spin–orbit coupling. A substrate or a dielectric would narrow the gap, and make donors and acceptors shallower. A carrier spreads over the cell if its mean weight on the outer half of the atoms is over 60% of that on all. A charge that is only such a carrier isn't counted, and a method that doesn't hold a charge has no value for its levels. A defect that is positive at mid-gap acts as a donor, and one that is negative as an acceptor, while a neutral one may still be a deep trap. There two charges are given where a level lies within 0.1 eV, and a neutral defect's spread carrier counts as given up. The screening length is 2π times the in-plane polarisability. One-electron levels are Kohn–Sham eigenvalues above that method's valence band, aligned by the far atoms with no charge correction. They're among the ten bands on either side of the last filled one, less those that spread over the cell. Without spin or spin–orbit coupling each holds two electrons. HSE06's solid reservoirs have r²SCAN+rVV10's cells, which are scaled to its own minimum unless they hold layers, chains or molecules. In a limit that is rich in one of the host's elements, the monolayer sets the other's, and no further compound is considered. A method in which the monolayer is unstable against its elements has no such limits. Heights count from the bent sheet, and nearest atoms are in Å from the defect's middle, with z along the normal. Moments are Hirshfeld's. A small v is a vacancy.", "notes": ["At the charge +2, HSE06 didn't hold a further hole at the defect.", "At the charge -2, r²SCAN+rVV10 didn't hold a further electron at the defect."], "host_values": {"vacuum": "Energies count from the mean of the two faces' vacuum levels. In HSE06 that of the S face, at positive z, lies 0.78 eV above the Se face's.", "lattice_constants_Å": {"HSE06": [3.215], "r²SCAN+rVV10": [3.237], "rev-vdW-DF2": [3.236]}, "bonds_in_HSE06_Å": {"Mo–S": [2.4], "Mo–Se": [2.5]}, "band_gap_eV": {"HSE06": 2.1, "screened hybrid": 2.59, "r²SCAN+rVV10": 1.67, "rev-vdW-DF2": 1.61, "r²SCAN+rVV10 with spin–orbit coupling": 1.6, "G₀W₀ from r²SCAN, on HSE06's structure": 2.33}, "valence_band_from_the_vacuum_eV": {"HSE06": -6.07, "screened hybrid": -6.33, "r²SCAN+rVV10": -5.88, "rev-vdW-DF2": -5.86, "r²SCAN+rVV10 with spin–orbit coupling": -5.82}, "static_screening_length_in_r²SCAN+rVV10_Å": 46.3, "formation_energy_eV_per_formula_unit": {"HSE06": -2.58, "r²SCAN+rVV10": -2.38, "rev-vdW-DF2": -2.23}}, "formation_energy_when_neutral_eV": {"from solid Sb (R-3m) and solid Se (P3_121)": {"HSE06": 2.2, "r²SCAN+rVV10": 2.18, "rev-vdW-DF2": 2.03}}, "charge_with_the_Fermi_level_at_mid_gap": {"HSE06": "-1", "screened hybrid": "-1", "r²SCAN+rVV10": "-1", "rev-vdW-DF2": "-1"}, "charges_stable_within_the_gap": {"HSE06": [0, -1], "screened hybrid": [1, 0, -1]}, "charge_transition_levels": [{"transition": "(+1/0)", "from_the_vacuum_eV": {"HSE06": -6.08, "screened hybrid": -6.06, "r²SCAN+rVV10": -6.07, "rev-vdW-DF2": -6.07, "r²SCAN+rVV10 with spin–orbit coupling": -6.07}, "above_the_valence_band_eV": {"HSE06": -0.01, "screened hybrid": 0.28, "r²SCAN+rVV10": -0.19, "rev-vdW-DF2": -0.21, "r²SCAN+rVV10 with spin–orbit coupling": -0.25}, "below_the_conduction_band_eV": {"HSE06": 2.12, "screened hybrid": 2.32, "r²SCAN+rVV10": 1.86, "rev-vdW-DF2": 1.82, "r²SCAN+rVV10 with spin–orbit coupling": 1.85}}, {"transition": "(0/-1)", "from_the_vacuum_eV": {"HSE06": -5.25, "screened hybrid": -5.22, "r²SCAN+rVV10": -5.25, "rev-vdW-DF2": -5.25, "r²SCAN+rVV10 with spin–orbit coupling": -5.23}, "above_the_valence_band_eV": {"HSE06": 0.82, "screened hybrid": 1.11, "r²SCAN+rVV10": 0.63, "rev-vdW-DF2": 0.62, "r²SCAN+rVV10 with spin–orbit coupling": 0.58}, "below_the_conduction_band_eV": {"HSE06": 1.29, "screened hybrid": 1.48, "r²SCAN+rVV10": 1.04, "rev-vdW-DF2": 1.0, "r²SCAN+rVV10 with spin–orbit coupling": 1.02}}], "agreement_of_the_methods": "HSE06, r²SCAN+rVV10 and rev-vdW-DF2 agree on the sign of the formation energy from the elements, and span 0.17 eV, or 8% of the largest. HSE06, screened hybrid, r²SCAN+rVV10 and rev-vdW-DF2 agree on its charge at mid-gap. From the vacuum, the 4 functionals' (+1/0) levels span 0.02 eV, or 1% of HSE06's gap. From the vacuum, the 4 functionals' (0/-1) levels span 0.03 eV, or 1% of HSE06's gap.", "states": [{"charge": 1, "method": "HSE06", "net_spin_μB": 2, "structure": "One Sb lies 0.43 Å outwards from a site of Se, with 3 Mo at 2.81 Å.", "largest_moments_μB": ["Sb 0.34", "Mo 0.32", "Mo 0.32", "Mo 0.32"], "Bader_charges_e": ["Sb +0.27"], "one_electron_levels_in_the_gap_eV": {"HSE06": ["0.58 (×2): down, empty, 53% on Mo, 19% on Sb, 15% on S, 14% on Se"], "r²SCAN+rVV10 with spin–orbit coupling": ["0.12: empty", "0.21: empty"]}, "charge_correction_eV": 0.74, "nearest_atoms": ["Sb 0.00 0.00 -2.01", "Mo 1.57 0.91 0.13", "Mo 0.00 -1.81 0.13", "Mo -1.57 0.91 0.13", "Se -1.59 2.77 -1.58", "Se 1.60 -2.76 -1.58", "Se 3.19 0.00 -1.58", "Se 1.59 2.77 -1.58", "Se -3.19 0.00 -1.58", "Se -1.60 -2.76 -1.58", "S 0.00 0.00 1.67"], "next_states_found": [{"higher_by_eV": {"HSE06": 0.08}, "net_spin_μB": 0, "structure": "One Sb lies 0.43 Å outwards from a site of Se, with 3 Mo at 2.79 (×2) and 2.82 Å. Its moments are opposed (a broken-symmetry state), so this isn't a true gap between multiplets."}]}, {"charge": 0, "method": "HSE06", "net_spin_μB": 1, "structure": "One Sb lies 0.37 Å outwards from a site of Se, with 3 Mo at 2.75 and 2.78 (×2) Å.", "largest_moments_μB": ["Mo 0.30", "Mo 0.29", "Sb 0.17", "Mo -0.05"], "Bader_charges_e": ["Sb +0.15"], "one_electron_levels_in_the_gap_eV": {"HSE06": ["0.09: down, filled, 64% on Mo, 14% on S, 13% on Se, 10% on Sb", "0.75: down, empty, 53% on Mo, 19% on Sb, 14% on S, 14% on Se"], "r²SCAN+rVV10 with spin–orbit coupling": ["0.04: filled", "0.32: empty"]}, "nearest_atoms": ["Sb 0.00 0.00 -1.96", "Mo -0.07 -1.85 0.11", "Mo -1.63 0.86 0.11", "Mo 1.60 0.92 0.08", "Se 1.56 -2.76 -1.59", "Se -1.61 2.73 -1.59", "S -0.01 -0.01 1.61", "Se -1.65 -2.79 -1.59", "Se -3.24 -0.04 -1.59", "Se 1.60 2.77 -1.61", "Se 3.21 0.00 -1.61"]}, {"charge": -1, "method": "HSE06", "net_spin_μB": 0, "structure": "One Sb lies 0.30 Å outwards from a site of Se, with 3 Mo at 2.73 Å.", "Bader_charges_e": ["Sb +0.04"], "one_electron_levels_in_the_gap_eV": {"HSE06": ["0.01: filled, 58% on Mo, 33% on S, 8% on Se", "0.21 (×2): filled, 60% on Mo, 14% on S, 13% on Sb, 13% on Se"], "r²SCAN+rVV10 with spin–orbit coupling": ["0.02 (×2): filled", "0.12 (×2): filled", "0.22 (×2): filled"]}, "charge_correction_eV": 0.75, "nearest_atoms": ["Sb 0.00 0.00 -1.91", "Mo 0.00 -1.88 0.07", "Mo -1.62 0.94 0.07", "Mo 1.63 0.94 0.07", "S 0.00 0.00 1.55", "Se 1.61 -2.79 -1.61", "Se 3.22 0.00 -1.61", "Se 1.61 2.79 -1.61", "Se -3.22 0.00 -1.61", "Se -1.61 2.79 -1.61", "Se -1.61 -2.79 -1.61"]}], "run_times": ["r²SCAN+rVV10 single point in our DFT code (48 atoms): 18 s on 4 vCPUs (AMD EPYC).", "r²SCAN+rVV10 rough relaxations of the search, up to eight in turn, in our DFT code, 15 runs (48 atoms): 36 to 2,375 s each on 4 vCPUs (AMD EPYC 9755).", "relaxations with a learned potential, and not DFT (48 atoms): 5 s on one shared H100.", "r²SCAN+rVV10 single point in our DFT code, 5 runs (108 atoms): 32 to 139 s each on 16 vCPUs (AMD EPYC, AMD EPYC 9755).", "r²SCAN+rVV10 relaxation in our DFT code, 8 runs (108 atoms): 72 to 293 s each on 16 vCPUs (AMD EPYC 9755, Intel Xeon 6975P-C).", "HSE06 single point in our DFT code (108 atoms): 18 s on one H200.", "HSE06 relaxation in our DFT code, 6 runs (108 atoms): 13 to 27 s each on one H100.", "HSE06 search for a lower electronic state in our DFT code, 3 runs (108 atoms): 34 to 50 s each on one H100.", "r²SCAN+rVV10 search for a lower electronic state in our DFT code, 4 runs (108 atoms): 377 to 946 s each on 16 vCPUs (AMD EPYC 9755, Intel Xeon 6975P-C).", "screened hybrid single point in our DFT code (108 atoms): 24 s on one H200.", "screened hybrid single point with a search for a lower electronic state in our DFT code, 3 runs (108 atoms): 47 to 91 s each on one H100.", "rev-vdW-DF2 single point in our DFT code (108 atoms): 30 s on 16 vCPUs (AMD EPYC).", "rev-vdW-DF2 relaxation with a search for a lower electronic state in our DFT code, 3 runs (108 atoms): 87 to 306 s each on 16 vCPUs (AMD EPYC 9755).", "r²SCAN+rVV10 spin–orbit single point in our DFT code (108 atoms): 14 s on one H200.", "r²SCAN+rVV10 spin–orbit single point with a search for a lower electronic state in our DFT code, 3 runs (108 atoms): 19 to 49 s each on one H100."]}